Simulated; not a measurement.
{"formula": "ZnSnVF6", "space_group": "P-31c", "property": "effective masses", "method": {"name": "r²SCAN+U without spin–orbit coupling or phonons, as the bare bands' conductivity masses, averaged over each edge's carriers at 300 K", "program": "The DFT code and BoltzTraP2 26.3.1"}, "notes": ["A carrier's mass is the harmonic mean over directions.", "The distance to the next band is the least at one k-point, among the states within 0.1 eV of the edge.", "A density-of-states mass is that of one band with both spins which would hold as many carriers.", "Spin–orbit coupling on its heavy atoms can change the masses markedly.", "The moments are held in their order, which a real crystal may have lost at 300 K. Another order, even of nearly the same energy, can halve or double a heavy mass.", "These masses can depend strongly on the U, and with the same U two codes differed by a quarter in one of our tests. Real carriers in such a crystal may hop as small polarons, which are left out.", "Coordinates of k are in the reciprocal axes of the conventional cell.", "The remaining notes are on the crystal's structure and ground state.", "In our tests on five chlorides and bromides, the gap in r²SCAN with a U was up to 1.5 eV too narrow. We have tested no fluoride, whose gap may be several eV too narrow.", "r²SCAN+U can choose the wrong magnetic order, or give one to a crystal that really has none."], "caution": "Some of these results are doubtful; see the notes after them.", "structure": {"cell": {"a": 5.416, "c": 10.153}, "sites": [["Zn", "2c", "1/3", "2/3", 0.25], ["Sn", "2b", 0, 0, 0], ["V", "2d", "2/3", "1/3", 0.25], ["F", "12i", 0.0072, 0.362, 0.1414]], "relaxed_in": "r²SCAN+U (U = 1 eV on V)", "starting_structure": "a calculated one from the Alexandria database"}, "values": {"electron_mass_mₑ": 0.64, "electron_masses_by_direction_mₑ": {"in the ab plane": 0.68, "along c": 0.58}, "electron_density_of_states_mass_mₑ": 0.4, "effective_density_of_conduction_states_at_300_K_per_cm3": 6.4e+18, "conduction_bottom_at": "Γ", "distance_to_the_next_conduction_band_of_its_spin_eV": 1.23, "distance_to_the_conduction_bottom_of_the_other_spin_eV": 0.11, "hole_mass_mₑ": 24, "hole_masses_by_direction_mₑ": {"in the ab plane": 24, "along c": 23}, "hole_density_of_states_mass_mₑ": 11, "effective_density_of_valence_states_at_300_K_per_cm3": 9.1e+20, "valence_top_at": "near k = (0.66, −0.33, 0.31)", "distance_to_the_next_valence_band_of_its_spin_eV": 0.0, "distance_to_the_valence_top_of_the_other_spin_eV": 2.27}, "ground_state": {"method": "r²SCAN+U", "program": "dft", "energy_above_hull_meV_per_atom": 76, "magnetic_order": "ferromagnetic", "kind_of_order_is_decided_in_this_method": false}, "notes_on_the_results": {"notes": ["The remaining notes are on the crystal's structure and ground state.", "The magnetic order is undecided, since the lowest states are too close to rank with confidence.", "The gap depends on the order: in r²SCAN+U and on the same k-points, another state, with opposed spins and no net moment, has a gap that is 0.11 eV wider."], "on_the_method": {"known_error": "We have no test on magnets or on bands as narrow as its holes', whose masses depend strongly on the functional and the U, and whose real carriers often hop as small polarons."}}, "run_times": {"this_property": ["r²SCAN+U single point with band energies, 6 runs (18 atoms, 196 k-points, spin-polarised): from 10 s (bands at 1 k-point) to 46 s (bands at 320 k-points) on 16 vCPUs (AMD EPYC), summing to 2.4 min.", "BoltzTraP2, band interpolation and Boltzmann transport (18 atoms, 8 bands, 213 irreducible k-points): 6 s on 4 vCPUs (AMD EPYC).", "Together these used 38 vCPU-minutes."]}}